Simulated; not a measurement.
{"material": "amorphous Zr₆₈Al₃₂ oxide", "nominal_atomic_percent": {"Al": 11.27, "O": 64.79, "Zr": 23.94}, "how_its_cells_were_made": "The learned potential PET-MAD-S 1.6 cooled 6 melts of about 100 atoms (starting temperature 3600 to 4000 K) at 79 to 88 K/ps, with its pressure corrected to DFT's, to 45% of their starting temperature, and then to 300 K in a few ps. VASP, in r²SCAN+rVV10 without spin, then relaxed each glass's atoms and volume at 0 K. Springs kept the hot anions from pairing. So fast a quench leaves more disorder than a real glass has, and the composition may really crystallise or unmix.", "cell": "Number 1 of 6. One cell's values scatter about the glass's.", "atoms_in_the_cell": {"Al": 12, "O": 66, "Zr": 24}, "structure": {"method": "A learned potential's quench, last relaxed in r²SCAN+rVV10 by our DFT code.", "cubic_cell_side_angstrom": 10.759, "positions_angstrom": {"Al": [[4.35, 9.45, 10.46], [3.63, 3.12, 9.45], [6.08, 7.18, 1.69], [0.84, 6.91, 2.87], [9.45, 1.52, 4.35], [2.45, 0.81, 8.92], [8.34, 8.12, 3.01], [4.12, 1.14, 0.85], [0.43, 9.4, 4.52], [7.07, 10.18, 8.27], [10.32, 10.2, 1.88], [8.15, 1.62, 7.43]], "O": [[0.4, 8.92, 9.35], [3.27, 0.14, 10.31], [2.48, 3.29, 3.36], [3.76, 7.67, 5.36], [0.18, 2.46, 4.82], [8.88, 10.67, 7.52], [7.09, 8.71, 7.03], [8.28, 4.7, 4.98], [8.51, 6.28, 10.27], [8.67, 6.43, 7.45], [5.98, 3.37, 6.63], [0.62, 0.82, 8.39], [5.25, 10.49, 0.96], [2.29, 6.21, 10.54], [2.12, 5.78, 3.33], [5.39, 4.29, 3.6], [1.82, 10.63, 4.47], [4.69, 9.94, 3.64], [10.18, 0.05, 5.25], [10.15, 6.12, 3.47], [3.89, 1.84, 8.31], [7.58, 3.92, 1.35], [3.41, 4.89, 6.0], [5.42, 1.53, 4.76], [8.16, 8.91, 9.3], [4.57, 2.78, 0.12], [9.67, 3.93, 10.63], [2.06, 2.49, 9.92], [1.53, 8.28, 3.65], [2.67, 10.49, 7.44], [8.41, 2.02, 5.77], [6.69, 5.25, 8.68], [5.18, 7.25, 3.23], [10.2, 1.37, 10.64], [0.41, 5.19, 5.67], [5.05, 1.9, 2.33], [2.04, 7.02, 7.43], [5.92, 7.81, 10.76], [10.05, 0.99, 2.65], [5.1, 5.66, 1.02], [7.27, 10.15, 4.65], [7.8, 6.68, 2.09], [7.8, 0.55, 9.59], [6.55, 0.88, 7.39], [5.67, 9.72, 9.24], [1.12, 9.58, 1.39], [9.24, 9.72, 0.61], [1.28, 2.96, 7.32], [7.49, 0.87, 1.38], [4.97, 7.09, 8.13], [10.16, 3.8, 2.34], [0.12, 4.87, 8.59], [4.85, 9.69, 6.36], [3.29, 8.37, 9.44], [3.02, 1.8, 5.74], [5.77, 6.22, 5.64], [9.82, 9.1, 3.21], [3.75, 4.73, 8.78], [0.19, 6.88, 1.21], [8.98, 2.87, 8.31], [3.45, 8.43, 1.08], [2.89, 0.69, 2.1], [7.01, 9.04, 2.25], [7.94, 7.69, 4.69], [7.9, 2.07, 3.43], [10.35, 8.26, 5.69]], "Zr": [[0.72, 4.14, 3.82], [1.17, 1.22, 6.23], [8.79, 4.89, 8.86], [4.1, 6.46, 10.08], [7.17, 9.93, 0.23], [9.3, 5.52, 1.28], [6.38, 0.34, 3.06], [3.46, 1.7, 3.77], [6.93, 3.27, 4.87], [8.69, 9.42, 5.87], [9.84, 10.4, 9.45], [1.65, 5.09, 7.23], [5.71, 8.37, 5.02], [9.01, 2.29, 1.34], [3.36, 8.48, 7.32], [4.69, 0.93, 6.67], [0.2, 2.82, 9.24], [9.35, 6.24, 5.51], [5.2, 5.1, 7.16], [7.04, 7.36, 8.74], [4.0, 5.85, 4.27], [1.47, 8.09, 10.73], [5.66, 3.81, 1.63], [2.9, 9.51, 2.72]]}}, "density": {"method": "The volume that VASP's r²SCAN+rVV10 gave after the learned potential's quench.", "known_error": "It was 4% from the measured density (root mean square) in 45 oxide glasses and dense films.", "g_per_cm3": 4.76}, "thermal_conductivity": {"method": "Calculated by the harmonic theory of Allen and Feldman, in r²SCAN+rVV10 without spin, by our plane-wave PAW DFT code. That relaxed the cell's atoms again at its volume, to 0.003 eV/Å, and found its force constants by perturbation theory, at 500 eV and Γ. They were interpolated to 4×4×4 wavevectors, with the long-ranged forces of the Born charges. A mode's diffusivity sums its couplings to the others by the heat flux, and we gave that sum's delta function a Gaussian's standard deviation of 1.2 meV, which is four spacings of the lower half of the modes. The modes have Bose–Einstein statistics, and the structure is frozen at every temperature. Anharmonicity, the long free paths of sound waves, any electrons' heat and a film's interfaces are left out.", "known_error": "It usually reads low, and it failed its check on films. For about 55 bulk oxide glasses at room temperature, it gave a median 0.8 of the measured value, and 0.65 to 1.1 for eight in ten. About a quarter of those were measured as diffusivities, which we multiplied by our own heat capacities. For 19 oxide and nitride films the median was 0.8 too, but that range was 0.5 to 1.6, and it predicted the changes between one laboratory's films no better than assuming none. In–Zn and In–Ga–Zn oxides read 0.45 to 0.75, and no oxide of Hf or Zr could be checked. Other temperatures are nearly unchecked, and the cold values can be much lower still, as Si₃N₄'s was at 100 K.", "at_300_k_w_per_m_k": 1.02, "along_x_y_and_z_at_300_k_w_per_m_k": [0.976, 1.06, 1.02], "by_temperature_w_per_m_k": {"100 K": 0.452, "150 K": 0.663, "200 K": 0.821, "250 K": 0.935, "300 K": 1.02, "400 K": 1.12, "500 K": 1.18, "600 K": 1.22}}, "dielectric_response": {"method": "Perturbation theory in r²SCAN+rVV10 by our DFT code, on a shifted 2×2×2 mesh, with the ions' part from the harmonic modes at Γ. One soft mode can dominate that part in a cell.", "known_error": "These weren't themselves checked against measurements. In 356 oxide cells both constants were a median 2% above those of a method in VASP, whose static constant erred by about 25% against measured oxides. That one was 1.6 to 1.8 times too high for five of nine films with much La or Zr, and only 0.4 to 0.6 of the four highest measured constants, those of Nb₂O₅, SrTa₂O₆, LaLuO₃ and a bismuth borate.", "electronic_dielectric_constant": 4.11, "static_dielectric_constant": 19.0, "mean_born_charges_e": {"Al": 2.97, "O": -2.37, "Zr": 5.03}}, "run_times": ["r²SCAN+rVV10 relaxation, perturbation theory with a field and Allen–Feldman sums in our DFT code (102 atoms): 476 s on 16 vCPUs (AMD EPYC)."]}